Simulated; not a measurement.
{"formula": "Y2FeIr4Si3", "space_group": "P-4m2", "property": "electric field gradients and quadrupole couplings", "method": {"name": "r²SCAN", "program": "dft", "known_error": "These runs use the DFT code's usual PAW data, as the ground state did."}, "notes": ["The gradients are for atoms at rest. Vzz is the tensor's principal value of largest size. A coupling is the size of eQVzz/h, for the isotope's tabulated quadrupole moment Q (Stone, IAEA, INDC(NDS)-0833, 2021). A site's number counts its element's sites in the structure's order.", "Spin–orbit coupling is left out, which can move the gradients at and beside Ir. In our tests it moved some heavy elements' by next to nothing, and Bi's in Bi₂Se₃ by over half.", "The gradients are those of the magnetic state, whose order, uneven filling of the orbitals or slight distortion can give a site a gradient or an asymmetry that the structure's symmetry forbids. Where it makes a site's atoms differ, the largest is given. An NQR line leaves out the hyperfine field of that order, which would split it.", "The remaining notes are on the crystal's structure and ground state.", "r²SCAN puts the magnetic metals Cr, Fe and Co too low in energy beside many of their compounds, so one that has been made can seem unstable, most of all where that element is among its competing phases.", "r²SCAN can give a metal moments that are too large, or that the real one lacks, and can choose the wrong order."], "caution": "Some of these results are doubtful; see the notes after them.", "structure": {"cell": {"a": 4.092, "c": 9.913}, "sites": [["Y", "2g", 0, 0.5, 0.2498], ["Fe", "1a", 0, 0, 0], ["Ir", "1c", 0.5, 0.5, 0.5], ["Ir", "1d", 0, 0, 0.5], ["Ir", "2g", 0, 0.5, 0.8676], ["Si", "1b", 0.5, 0.5, 0], ["Si", "2g", 0, 0.5, 0.6298]], "relaxed_in": "r²SCAN", "starting_structure": "a calculated one from the Alexandria database"}, "values": {"sites": {"Y": {"Vzz_1e21_V_per_m2": 3.36, "asymmetry": 0.63}, "Fe": {"Vzz_1e21_V_per_m2": 1.5, "asymmetry": 0.0}, "Ir1": {"Vzz_1e21_V_per_m2": 13.6, "asymmetry": 0.0, "Vzz_axis": "along c", "isotope": "191Ir", "quadrupole_coupling_size_MHz": 268, "highest_NQR_line_MHz": 134}, "Ir2": {"Vzz_1e21_V_per_m2": 16.7, "asymmetry": 0.0, "Vzz_axis": "along c", "isotope": "191Ir", "quadrupole_coupling_size_MHz": 330, "highest_NQR_line_MHz": 165}, "Ir3": {"Vzz_1e21_V_per_m2": 16.4, "asymmetry": 0.02, "Vzz_axis": "at right angles to c", "isotope": "191Ir", "quadrupole_coupling_size_MHz": 323, "highest_NQR_line_MHz": 161}, "Si1": {"Vzz_1e21_V_per_m2": -0.56, "asymmetry": 0.0}, "Si2": {"Vzz_1e21_V_per_m2": -2.5, "asymmetry": 0.16}}}, "ground_state": {"method": "r²SCAN", "program": "dft", "energy_above_hull_meV_per_atom": 6, "magnetic_order": "antiferromagnetic"}, "notes_on_the_results": {"notes": ["By Löwdin's projections in the DFT code, Ir1's d orbitals hold 8.11 electrons, and dxy + dx²−y² − (dxz + dyz)/2 − dz² is −0.19, with z along the axis of Vzz; Ir2's d orbitals hold 8.12 electrons, and dxy + dx²−y² − (dxz + dyz)/2 − dz² is −0.19, with z along the axis of Vzz; Ir3's d orbitals hold 8.15 electrons, and dxy + dx²−y² − (dxz + dyz)/2 − dz² is −0.02, with z along the axis of Vzz. These counts move charge from anions to cations, so they compare only between sites with like neighbours, and to about 0.03 electron. A positive imbalance makes Vzz more positive, but uneven p orbitals, which aren't counted, often outweigh it.", "The gradient at Ir1, Ir2 and Ir3 is less sure than the known error says.", "At Y, Fe, Si1 and Si2, a coarser mesh of k-points may change the gradient by up to a quarter, or by 0.04 × 10²¹ V/m² where it is small."]}, "run_times": {"this_property": ["r²SCAN single point with electric field gradients (20 atoms, 576 k-points, spin-polarised): 1.7 min on 16 vCPUs (Intel Xeon).", "r²SCAN single point with electric field gradients on a coarser k-mesh as a check (20 atoms, 288 k-points, spin-polarised): 7.2 min on 4 vCPUs (Intel Xeon).", "r²SCAN single point (20 atoms, 288 k-points, spin-polarised): 72 s on 16 vCPUs (AMD EPYC).", "Together these used 76 vCPU-minutes."]}}